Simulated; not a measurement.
{"formula": "SrMoO4", "space_group": "Cmcm", "property": "orbital make-up of the electronic states", "method": {"name": "r²SCAN, with Löwdin's projections of the states", "program": "our DFT code", "known_error": "In our tests on 61 crystals, our DFT code and VASP agreed within 0.05 eV on a centre and 1 point on a share nine times in ten, but another choice of orbitals often changes a share by 10 to 60% of itself, and typically moves a centre by 0.1 eV, or by 0.3 for an early metal's d and 0.7 for a metal's p."}, "notes": ["Our DFT code projects the states on free atoms' orbitals, made orthogonal by Löwdin's method, and our own script averages over energy, so counts and shares are approximate.", "A shell's centre is the mean energy of the middle 80% of its filled states, over all its element's atoms, and its marks are the means around their 10% and 90% points. Its count includes its share of the bonds, so a formally empty shell has one too.", "What a shell has below the lowest energy that is counted, as in the 2s bands of N, O and F, is left out, so its count can be short.", "Energies are from the valence-band top, and states are counted down to −12 eV. A shell may have gaps between its marks, so its centre is a mean and needn't be a level. Weight in a distant band can pull a mark far out, and the centre too.", "The shares of the highest filled and the lowest empty state are means over any states that are degenerate with them. Those within 0.3 eV can differ, since a flatter band nearby can outweigh that state.", "The rest of the states lies in shells that aren't named, such as most elements' outer s, or in no orbital, as between the atoms. Most metals' empty p shells aren't projected on, so their neighbours' counts and shares take in part of that weight.", "The empty d shell of Sr is projected on for the shares, and not for the counts.", "The d shell of Sr is wide enough to take in part of the neighbours' states, so its weight in the filled states can be too high.", "The remaining notes are on the crystal's structure and ground state.", "In a wide-gap oxide of Ti, V, Nb, Ta, Mo or W, the gap in r²SCAN is typically 0 to 15% below the measured edge of absorption, by our tests."], "structure": {"cell": {"a": 7.632, "b": 6.79, "c": 7.669}, "sites": [["Sr", "4c", 0, 0.1236, 0.25], ["Mo", "4c", 0, 0.6313, 0.25], ["O", "8f", 0, 0.2106, 0.5669], ["O", "8g", 0.1847, 0.474, 0.25]], "relaxed_in": "r²SCAN", "starting_structure": "a calculated one from the Open Quantum Materials Database"}, "values": {"filled_shells": {"Mo 4d": {"electrons_per_atom": 3.4, "centre_eV": -3.32, "lower_mark_eV": -3.8, "upper_mark_eV": -2.8}, "O 2p": {"electrons_per_atom": 4.8, "centre_eV": -1.6, "lower_mark_eV": -3.6, "upper_mark_eV": -0.3}}, "shares_within_0.3_eV_of_the_valence_band_top_percent": {"O 2p": 98, "the rest": 1}, "shares_within_0.3_eV_of_the_conduction_band_bottom_percent": {"Mo 4d": 55, "O 2p": 27, "Sr 4d": 15, "the rest": 3}, "shares_of_the_highest_filled_state_percent": {"O 2p": 99, "the rest": 1}, "shares_of_the_lowest_empty_state_percent": {"Mo 4d": 56, "Sr 4d": 21, "O 2p": 21, "the rest": 2}}, "ground_state": {"method": "r²SCAN", "program": "our DFT code", "energy_above_hull_meV_per_atom": 64, "magnetic_order": "none"}, "notes_on_the_results": {"notes": ["The remaining notes are on the crystal's structure and ground state.", "The crystal lies 64 meV per atom above another structure of this formula, one from the Materials Project in space group I4_1/a."]}, "run_times": {"this_property": ["Our DFT code, r²SCAN single point with density of states, 2 runs (12 atoms, 100 k-points, 968-point k-mesh for the density of states): 12 to 19 s each on 16 vCPUs (AMD EPYC).", "Of these, the runs added for the analysis of the shells (methods run: r²SCAN) used 5.1 vCPU-minutes.", "Of these, the runs added for the analysis of the band edges (methods run: r²SCAN) used 3.2 vCPU-minutes.", "A calculation may also rest on runs that weren't added for it."]}}